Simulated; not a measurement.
{"formula": "HfP2Se6", "space_group": "R3", "property": "lattice thermal conductivity", "of": {"temperature_K": 300}, "method": {"name": "the phonons' Boltzmann equation with three-phonon, four-phonon and isotope scattering, and wave-like tunnelling between branches, on forces from r²SCAN+rVV10", "program": "The DFT code, phono3py 4.13 and FourPhonon 1.3, with our own scripts for the force constants", "known_error": "In our test of r²SCAN+rVV10 near 300 K on 14 crystals of layers or chains, and none of molecules, it was typically a factor of 1.4 from the measured value, and mostly too high."}, "notes": ["The crystal is taken as perfectly ordered, and any mixing of its elements on one kind of site, as in a solid solution, would usually lower the conductivity, and greatly if their masses differ widely.", "The conductivity is a mean over directions, for the perfect lattice as it is at 0 K, whether or not that survives to this temperature.", "The force constants were fitted to the forces in 158 randomly displaced supercells, with Born charges found by perturbation theory with r²SCAN.", "Across weak bonds the value is the least sure: in three layered crystals, other random supercells moved it by 11 to 24%, and the ratio of the best direction to the worst by up to 37%.", "The strongest bonds set the cubic forces' share, which says little of a loosely held atom.", "The carriers' medians are weighted by the heat that each mode carries, and that of the free path needn't be the product of the other two. These medians follow whichever modes still carry the heat, so more scattering can raise them.", "The carriers' speed along a direction is only its part that way, and the figures that name no direction are of the mean.", "Branches are counted from the lowest at each wavevector.", "The phonons' mesh has 1,089 wavevectors, and a listed mode's share of the heat is that of all its equivalent wavevectors together. The modes nearest Γ also stand for the longer waves that the mesh misses, so their shares, and those of the lowest frequencies, depend on the mesh.", "Tunnelling between branches is in the conductivity, and is left out of the shares of the heat and of the medians.", "An element's sites are numbered in the order in which the structure lists them.", "Wavevectors q are in the reciprocal axes of the conventional cell.", "The values leave out spin–orbit coupling.", "The remaining notes are on the crystal's structure and ground state.", "The gap in r²SCAN+rVV10 is typically 20 to 30% too narrow, by our tests."], "structure": {"cell": {"a": 6.446, "c": 20.14}, "sites": [["Hf", "3a", 0, 0, 0], ["P", "3a", 0, 0, 0.2774], ["P", "3a", 0, 0, 0.3871], ["Se", "9b", 0.0059, 0.3609, 0.7517], ["Se", "9b", 0.0091, 0.6427, 0.5801]], "relaxed_in": "r²SCAN+rVV10", "starting_structure": "a calculated one from the Open Quantum Materials Database"}, "values": {"conductivity_W_per_m_K": 2.6, "conductivity_by_axis_W_per_m_K": {"a": 3.4, "b": 3.4, "c": 0.91}, "isotopically_pure_conductivity_W_per_m_K": 2.6, "conductivity_in_100_nm_grains_W_per_m_K": 1.6, "conductivity_by_axis_within_one_100_nm_grain_W_per_m_K": {"a": 2.1, "b": 2.1, "c": 0.51}, "frequency_below_which_heat_is_carried_in_100_nm_grains_cm-1": {"50%": 36, "90%": 83}, "percent_of_heat_by_the_lowest_three_branches_in_100_nm_grains": 86, "lattice_thermal_diffusivity_mm2_per_s": 1.8, "isochoric_heat_capacity_MJ_per_m3_K": 1.4, "heat_carriers": {"median_free_path_nm": 46, "median_speed_km_per_s": 1.8, "median_lifetime_ps": 25, "percent_of_heat_capacity_that_carries_half_the_heat": 1.1}, "heat_carriers_along_the_best_direction": {"median_speed_km_per_s": 1.5, "median_lifetime_ps": 22, "percent_of_heat_capacity_that_carries_half_the_heat": 0.75}, "heat_carriers_along_the_worst_direction": {"median_speed_km_per_s": 1.2, "median_lifetime_ps": 46, "percent_of_heat_capacity_that_carries_half_the_heat": 0.17}, "frequency_below_which_heat_is_carried_cm-1": {"50%": 30, "90%": 57}, "percent_of_heat_by_frequency_cm-1": {"0 to 20": 27, "20 to 40": 44, "40 to 60": 20, "60 to 80": 2, "80 to 100": 2, "100 to 120": 2, "over 120": 3}, "percent_of_heat_by_branch": {"1": 21, "2": 33, "3": 37, "4": 0, "5": 1, "6": 1, "7 to 27": 7}, "modes_that_carry_the_most_heat": [{"branch": 3, "at": "q = (1/11, 0, 0)", "equivalent_wavevectors": 6, "frequency_cm-1": 18, "speed_km_per_s": 3.3, "lifetime_ps": 84, "percent_of_heat": 6.2}, {"branch": 2, "at": "q = (1/11, 0, 0)", "equivalent_wavevectors": 6, "frequency_cm-1": 11, "speed_km_per_s": 2.0, "lifetime_ps": 160, "percent_of_heat": 4.2}, {"branch": 3, "at": "q = (1/11, 0, 1/3)", "equivalent_wavevectors": 6, "frequency_cm-1": 20, "speed_km_per_s": 3.0, "lifetime_ps": 56, "percent_of_heat": 3.1}, {"branch": 3, "at": "q = (0, 1/11, 1/3)", "equivalent_wavevectors": 6, "frequency_cm-1": 20, "speed_km_per_s": 3.0, "lifetime_ps": 53, "percent_of_heat": 3.0}, {"branch": 2, "at": "q = (0, 1/11, 1/3)", "equivalent_wavevectors": 6, "frequency_cm-1": 14, "speed_km_per_s": 1.8, "lifetime_ps": 93, "percent_of_heat": 1.9}, {"branch": 2, "at": "q = (1/11, 0, 1/3)", "equivalent_wavevectors": 6, "frequency_cm-1": 14, "speed_km_per_s": 1.8, "lifetime_ps": 90, "percent_of_heat": 1.8}, {"branch": 1, "at": "q = (0, 1/11, 1/3)", "equivalent_wavevectors": 6, "frequency_cm-1": 13, "speed_km_per_s": 1.7, "lifetime_ps": 85, "percent_of_heat": 1.6}, {"branch": 3, "at": "q = (1/11, 1/11, 0)", "equivalent_wavevectors": 6, "frequency_cm-1": 31, "speed_km_per_s": 2.9, "lifetime_ps": 32, "percent_of_heat": 1.4}], "heat_capacity_weighted_anharmonic_linewidth_percent_of_frequency": 1.2, "cubic_forces_at_classical_thermal_displacements_percent_of_harmonic": 17, "four_phonon_percent_of_heat_carrying_phonons_scattering": 8, "tunnelling_percent_of_conductivity": 2}, "ground_state": {"method": "r²SCAN+rVV10", "program": "dft", "energy_above_hull_meV_per_atom": 0, "magnetic_order": "none"}, "notes_on_the_results": {"notes": ["The conductivity would be 17% higher without four-phonon scattering, and 2% lower in the relaxation-time approximation.", "Our own correction for the longest sound waves, which phono3py's mesh samples poorly, gives 11% of the conductivity.", "The grains' walls are taken to scatter every phonon. The conductivity in grains includes 0.05 W/(m K) of tunnelling, which was calculated again with the walls' scattering added to the modes' widths. The values by axis within one grain include tunnelling.", "By the fitted force constants, the lowest optical mode at Γ is 64 cm⁻¹, with 83% of its kinetic energy on Se (45% on Se2 and 37% on Se1) and 16% on Hf; and the lowest mode of the waves that double the cell, at q = (0, 0, 3/2), is 21 cm⁻¹, moving the atoms mostly perpendicular to c, with 64% of its kinetic energy on Se (33% on Se2 and 31% on Se1) and 27% on Hf. Under 40 cm⁻¹ the fit can be off by tens of cm⁻¹, and can hide a weak instability. A mode can be low because its atoms are heavy, so these shares needn't show which atom is held most loosely.", "A separate calculation of its harmonic spectrum, by frozen waves, found no imaginary mode at its own wavevectors."]}, "run_times": {"this_property": ["Drawing of randomly displaced supercells: 1 s on 4 vCPUs (AMD EPYC).", "r²SCAN+rVV10 single point, 156 runs: from 9 s (27 atoms, 12 k-points) to 26 s (45 atoms, 12 k-points) on 16 vCPUs (AMD EPYC), summing to 36 min.", "r²SCAN+rVV10 single point, 6 runs (27 atoms, 9 k-points): 23 to 26 s each on 4 vCPUs (AMD EPYC), summing to 2.5 min.", "r²SCAN DFPT permittivity and Born charges with their ground state (9 atoms, 81 k-points, further k-points of its own for the field's response): 28 s on 16 vCPUs (AMD EPYC).", "phono3py and FourPhonon, phonon Boltzmann transport with three-phonon scattering and randomly sampled four-phonon processes, after a fit of force constants to given forces (9 atoms, 1,089 three-phonon q-points): 3.6 min on 16 vCPUs (AMD EPYC).", "Together these used 11 vCPU-hours."]}}